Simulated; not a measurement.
{"formula": "CeIr2", "space_group": "Fd-3m", "property": "relaxed structure and ground state", "method": {"name": "r²SCAN+D4", "program": "dft", "in_general": "The crystal is relaxed with density functional theory in a plane-wave PAW code, using r²SCAN+D4, with spin. That is r²SCAN, a meta-GGA functional, with the D4 correction for dispersion forces. DFT starts from a learned potential's guess (PET-MAD or PET-OMat) where that lies near the starting structure, and from the starting structure too where the guess goes far. A few collinear magnetic orders are tried wherever a moment survives, and the relaxation keeps the starting symmetry unless such an order lowers it. All this is at 0 K, for perfectly ordered crystals, without zero-point energy, spin–orbit coupling or a Hubbard U. D4 adds an attraction between pairs of atoms, whose strength goes by their elements, their numbers of neighbours and their estimated charges, and a term for triples. For many elements the pairs' strength can change abruptly with the number of neighbours, which put steps of up to 40 meV per atom in the energies of their measured crystals as we scaled the cells. Such steps turned up with Be, Na, Mg, K, Ca, Cr, Mn, Fe, Co, Ni, Rb, Sr, Tc, Ru, Pd, In, Sn, Cs, Ba, Eu, Re, Os, Tl and Pb, though seldom with some of them. Smaller ones, of up to about 7 meV per atom, also turned up with some of the other elements, most often Mo and W."}, "notes": ["r²SCAN leaves the 4f electron of trivalent Ce at the Fermi level, which can make an insulator a metal. A partly filled 4f shell has several states in r²SCAN, and a calculation can end in one that is up to 0.1 eV per atom above the lowest."], "caution": "Some of these results are doubtful; see the notes after them.", "structure": {"origin_choice": 2, "cell": {"a": 7.561}, "sites": [["Ce", "8a", 0.125, 0.125, 0.125], ["Ir", "16d", 0.5, 0.5, 0.5]], "relaxed_in": "r²SCAN+D4", "starting_structure": "a calculated one from the Materials Project", "before_relaxation": {"space_group": "Fd-3m", "origin_choice": 2, "cell": {"a": 7.595}, "sites": [["Ce", "8a", 0.125, 0.125, 0.125], ["Ir", "16d", 0.5, 0.5, 0.5]]}}, "values": {"volume_Å3_per_atom": 18.01, "density_g_per_cm3": 16.12, "formation_energy_eV_per_atom": -0.817, "band_gap_eV": 0.0, "magnetic_order": "ferromagnetic", "net_spin_moment_μB_per_formula_unit": 0.35, "largest_atomic_spin_moment_μB": 0.32}, "notes_on_the_results": {"notes": ["Relaxed CeIr₂: space group Fd-3m, 6 atoms in the primitive cell, 18.01 Å³ per atom, 16.12 g/cm³", "Neighbours: Ce has 12 Ir at 3.13 Å and 4 Ce at 3.27 Å. Ir has 6 Ir at 2.67 Å and 6 Ce at 3.13 Å [icosahedron].", "Formation energy: −0.817 eV per atom, from fcc Ce (space group Fm-3m) and fcc Ir (space group Fm-3m).", "Magnetism: undecided, since the lowest states are too close to rank with confidence. One has no moments, and the results here are for another, which is ferromagnetic, with a net moment of 0.35 μB per formula unit (μ₀M = 0.075 T). The moments within atomic spheres, whose radii are about 0.4 of each atom's shortest bond and so grow with it, are Ce 0.32 μB. DFT often gives a metal weak moments that the real one lacks, so these may not be real.", "This is the lowest state found from six collinear starts. On the structure relaxed from parallel spins, rougher runs with fewer k-points give the states these energies in meV per Ce: parallel, 0; no moments, +2.6. With the full k-points, and relaxed only where that promised a gain, the best other state lies 2.6 meV per Ce higher.", "Band gap (r²SCAN+D4): none, so it is a metal. The density of states at the Fermi level, averaged over about 0.1 eV, is 1.38 per eV per atom. Its spin polarisation is 1%, in favour of the majority spin."]}, "run_times": {"this_calculation": ["r²SCAN+D4 single point, 10 runs: from 6 s (6 atoms, 7×7×7 k-mesh, light settings) to 85 s (12 atoms, 256 k-points, spin-polarised, light settings) on 4 vCPUs, summing to 6.6 min.", "r²SCAN+D4 single point (12 atoms, 216 k-points, spin-polarised, light settings): 2.3 min on 16 vCPUs (Intel Xeon).", "r²SCAN+D4 relaxation (6 atoms, 7×7×7 k-mesh, spin-polarised, 4 steps): 32 s on 4 vCPUs (AMD EPYC).", "r²SCAN+D4 single point with band energies (6 atoms, 9×9×9 k-mesh, bands at 72 k-points, spin-polarised): 4.5 min on 4 vCPUs (Intel Xeon).", "Together these used 83 vCPU-minutes."]}}